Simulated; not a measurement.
{"film": "amorphous SnO₂", "guest": "Rh", "method": "Plane-wave PAW DFT in our DFT code, at Γ, in fixed periodic cells with one added atom of the guest. Many starts were proposed by a learned potential, and r²SCAN found every structure here, with a cutoff of 330 eV, coarse grids and a held total spin. Energies are single points at those structures, with a free spin and the program's search for lower electronic states, in r²SCAN, r²SCAN+rVV10 and PBEsol at 570 eV, and in HSE06 and DD-PBE0 at 510 eV. (The cutoffs are smooth, and the program's warnings quote their upper ends, 10% higher.) Another method may prefer another site, spin or path than r²SCAN's. DD-PBE0 is PBE0 with 1/ε∞ of exact exchange, here 0.23. A full shell with a wide gap was tested for a magnetic state only in r²SCAN. There is no spin–orbit coupling, and no thermal or zero-point term. A cell's highest filled and lowest empty Kohn–Sham levels are given where they lie at the guest, shifted for its images, which can put them outside the gap.", "cells": "The film is modelled by 6 periodic cells, with no surface, which were chosen from 8 for a low energy and a wide gap. First the learned potential PET-MAD-S 1.6 quenched them from the melt at a median rate of about 60 K/ps, with springs to keep hot anions from pairing. r²SCAN, in an earlier build of our DFT code, then aged each by keeping whichever of over 100 local disturbances lowered it, and r²SCAN+rVV10 relaxed it to zero stress. This record uses 2 of them.", "check_against_measurements": "We found no measured energy of solution or charge level to check these against. Ten ions' bonds in silica, two silicate glasses and As₂Se₃ were a mean of 3.7% from those in X-ray absorption, and mostly too long, which missed our mark of 3%. The measured ions have compensating charges nearby, which these lack, and six are in a glass of another composition.", "known_errors": "Cells scatter by a median 0.14 eV, and in 10 trials another seed's first search moved the stablest energy by a mean of 0.15 eV (each about 6% of a typical one), and at worst by 0.65 eV. In cells four times as large, 9 energies at charge +1 moved by a mean of 0.02 eV (about 1%), 16 at +2 by 0.10 eV (2%), and 10 at higher charges by 0.25 eV (5%), and at worst by 0.53 eV. About a tenth of charged sites have a potential that is centred away from the guest, and can be further off. VASP's r²SCAN, at the same structures, differed from 21 energies of solution by a mean of 0.04 eV (1.5%). A search twice as hard found a site over 0.1 eV lower for 16 of 81 charges, and ended that much higher for 3. Real films have rarer and deeper sites, and other defects, than a few small cells do, and their density may differ.", "film_alone": {"atoms_in_a_cell": {"O": 70, "Sn": 35}, "density_g_per_cm3": 6.86, "r²SCAN_permittivity_at_Γ_as_a_median_of_three_cells": {"static": 14.66, "optical": 4.26}, "gap_at_Γ_eV": {"r²SCAN": 1.22, "r²SCAN+rVV10": 1.19, "PBEsol": 0.62, "HSE06": 2.26, "DD-PBE0": 2.8}}, "definitions": "An energy of solution is that of moving one atom from its own crystal (fcc Rh, relaxed in each semilocal method on a dense mesh), or from the vacuum, to the lowest site found in a cell. Any electrons go to or from the middle of that method's gap. A real contact sets another Fermi level, and each eV higher adds the charge × 1 eV, so a negative energy needn't mean that the metal dissolves. A charge is the whole cell's, and needn't be the guest's oxidation state. Its images are corrected by Kumagai and Oba's scheme. Charges from −1 to +3 were tried. A learned potential relaxed over 100 starts in a cell, in its voids and its bonds, and at each charge r²SCAN relaxed the lowest few and some others. The guest replaces no atom, so a slow reaction with the film could end lower. A charge has values only if r²SCAN leaves no loose electron, hole or spin in the film in at least half of the cells, though the film's own bonds may take up or give a pair of electrons. A level under 0 or over the gap lies in a band. Two of the film's atoms count as bonded up to 0.33 Å over their covalent radii's sum, unless both are Si, Ge, B or P and they share two or more N, O or C neighbours. A bond is listed as broken or made only if their distance also changes by over 0.5 Å, and a metal's contacts with metals, Si or Ge aren't listed.", "references'_moments_μB": {"the_free_atom": 3.0}, "methods_agree_on": {"the_sign_from_its_crystal": true, "the_sign_from_the_free_atom": true}, "doubts": ["Some of these results are doubtful; see the notes after them."], "notes_on_the_results": {"doubts": ["At charge +3 in cell 1, in r²SCAN, r²SCAN+rVV10, PBEsol, HSE06 and DD-PBE0, an electron lies in the film, away from the guest.", "At charge +3 in cell 1, the program questions the state or energy in HSE06 and DD-PBE0 (gap_may_close).", "At charge +3, the cells' sites rank quite differently in PBEsol, HSE06 and DD-PBE0 than in r²SCAN, so the mean there is probably too high, and its levels unsure."]}, "run_times": ["the guest's starting places, by geometry alone, 2 runs: 6 s each on 4 vCPUs (AMD EPYC).", "relaxations with a learned potential, and not DFT, 20 runs (106 atoms): 6 to 20 s each on one shared H100.", "relaxations at each charge, in r²SCAN at the searches' cutoff, in our DFT code, 2 runs (106 atoms): 103 to 150 s each on one H100.", "single points in r²SCAN, then r²SCAN+rVV10, then PBEsol, with the search for lower states, in our DFT code, 4 runs (105 to 106 atoms): 126 to 361 s each on 8 vCPUs (AMD EPYC, AMD EPYC 9755).", "single points in HSE06, then DD-PBE0, with the search for lower states, in our DFT code, 2 runs (105 atoms): 25 to 34 s each on one H200.", "relaxations at each charge, in r²SCAN at the searches' cutoff, in our DFT code: 1 s on 4 vCPUs (AMD EPYC 9755).", "single points in HSE06, then DD-PBE0, with the search for lower states, in our DFT code, 2 runs (106 atoms): 34 to 37 s each on one H100.", "relaxations of the film with the guest taken out, in r²SCAN at the searches' cutoff, in our DFT code, 2 runs (105 atoms): 67 to 198 s each on 4 vCPUs (AMD EPYC 9755).", "the free atom in r²SCAN, in our DFT code (1 atoms): 34 s on 8 vCPUs (AMD EPYC).", "the free atom in r²SCAN+rVV10, in our DFT code (1 atoms): 91 s on 8 vCPUs (Intel Xeon).", "the free atom in PBEsol, in our DFT code (1 atoms): 21 s on 8 vCPUs (AMD EPYC).", "the free atom in HSE06, in our DFT code (1 atoms): 59 s on 8 vCPUs (Intel Xeon).", "the free atom in DD-PBE0, in our DFT code (1 atoms): 63 s on 8 vCPUs (Intel Xeon).", "the guest's own crystal, relaxed in r²SCAN, in our DFT code (1 atoms): 12 s on 8 vCPUs (AMD EPYC).", "the guest's own crystal, relaxed in r²SCAN+rVV10, in our DFT code (1 atoms): 25 s on 8 vCPUs (Intel Xeon).", "the guest's own crystal, relaxed in PBEsol, in our DFT code (1 atoms): 13 s on 8 vCPUs (AMD EPYC)."]}